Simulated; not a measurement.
{"material": "P-3m1 Sb₂Te(0001) on I4/mcm Cr₅B₃(112)", "family": "joints between two conductors", "design": {"substrate": "Cr5B3", "film": "Sb2Te", "fit": 1}, "method": "One abrupt interface between two stoichiometric slabs in vacuum, at 0 K, with the film strained to the substrate. Indices are on the axes of each space group's standard setting. Each crystal was relaxed beforehand in r²SCAN+rVV10 in VASP. The learned potential PET-MAD ranked its faces and endings, and with D3 chose the arrangement, and but for magnetic metals and some other magnets set the film's thinning and inner displacements and each slab's far face, which DFT holds as they are. r²SCAN+rVV10 in our DFT code (PAW, 480 eV, dipole correction) relaxed up to 6 Å on each side of the interface, and the same atoms of each slab alone, for up to three pairs of endings. The values are those of the pair with the highest work of separation less the cost of its two cuts, which is the potential's less what the bare slabs gain in DFT.", "check_against_measurements": {"summary": "The works were compared with published values for 30 pairs. The 6 pairs of solid elements, whose values rest on estimated surface energies, were 0.27 J/m² off (root mean square), but the 24 of a metal on a carbide, nitride or boride, mostly measured as liquid drops and then raised by 28% (the median by which the solid metals' calculated surface energies exceed their liquids' measured surface tensions), were 1.3 J/m² too high on average, and their differences hardly beat predicting none (1.15 against 1.26 J/m²). The work functions of 41 faces, nearly all of elements, were 0.31 eV off, and 0.11 eV too low on average. Works between other compounds, and the distance, are unchecked. About a fifth of the library was added after this comparison: most of its magnets, ordered alloys and semimetals, every crystal of over 24 atoms, and those with Pr, Nd or a noble gas.", "properties": {"work of separation": {"bar": "missed, with an error in a change of 1.18 J/m², against a bar of 0.45 and 1.44 for predicting no change", "least_change_taken_as_resolved": "1.45 J/m²"}, "contact potential": {"bar": "missed, with an error in a change of 0.41 eV, against a bar of 0.30 and 0.82 for predicting no change", "least_change_taken_as_resolved": "0.45 eV"}}}, "warnings": ["Nothing tests how far the two crystals would react in time, or whether this interface could be grown. Other faces, endings or oxygen contents can give very different values."], "caution": "Some of these results are doubtful; see the notes after them.", "substrate": {"formula": "Cr5B3", "space_group": "I4/mcm", "lattice_lengths_A": [5.404, 5.404, 9.836], "face": "(112)", "cells_in_the_ending": 1, "outer_planes_before_relaxing": "Cr₂B, Cr at 0.4 Å, Cr₂ at 0.8 Å, Cr₃ at 1.3 Å", "on_the_relaxed_bare_face": "each element's outermost atom lies at a depth of 0.0 Å for B and 0.4 Å for Cr", "bare_work_function_eV": 5.02}, "film": {"formula": "Sb2Te", "space_group": "P-3m1", "lattice_lengths_A": [4.316, 4.316, 17.768], "face": "(0001)", "cells_in_the_ending": 1, "outer_planes_before_relaxing": "Te, Sb at 1.7 Å", "on_the_relaxed_bare_face": "each element's outermost atom lies at a depth of 0.0 Å for Te and 1.7 Å for Sb", "note": "The lattice lengths are the unstrained crystal's, and the bare levels the strained film's.", "bare_work_function_eV": 4.43}, "fit": "6 cells of Sb₂Te(0001) on 2 of Cr₅B₃(112), with [1-100] along [1-10], in 95.2 Å² and 182 atoms; the film is strained by +2.2% and −3.8% in the plane and +1.5% along its normal", "values": {"work_of_separation_J_per_m2": 2.76, "shortest_distance_across_A": 2.51, "contact_potential_eV": -0.59}, "standard_errors": {}, "definitions": {"work_of_separation_J_per_m2": "The energy to part the interface into two relaxed slabs, with the film still strained.", "shortest_distance_across_A": "The shortest distance between an atom of the substrate and one of the film.", "contact_potential_eV": "The film's work function less the substrate's, on the bare faces that join."}, "search": ["the learned potential PET-MAD, with D3's dispersion, relaxed 48 placings of 6 pairs of endings, and has a work of separation of 2.77 J/m² for this one", "Cr₅B₃ ends, before relaxing and in one cell of its face, in Cr₂B, Cr at 0.4 Å, Cr₂ at 0.8 Å, Cr₃ at 1.3 Å", "Sb₂Te ends, before relaxing and in one cell of its face, in Te, Sb at 1.7 Å"], "other_endings": ["in the same DFT with Sb₂Te ending in Sb, Sb at 1.5 Å, which ranks 0.39 J/m² behind: contact potential −0.70 eV and work of separation 2.38 J/m², with a bare work function of 4.32 eV for Sb₂Te and Sb–B nearest across (its joined cell's furthest atom, of Sb, moved 2.55 Å; less sure, for a rearranged joined cell)", "in the same DFT with Cr₅B₃ ending in Cr₂, Cr₃ at 0.6 Å, B at 0.8 Å, CrB₄ at 1.5 Å and Sb₂Te ending in Sb, Sb at 1.5 Å, which ranks 0.57 J/m² behind: contact potential +0.37 eV and work of separation 2.25 J/m², with a bare work function of 3.95 eV for Cr₅B₃, a bare work function of 4.32 eV for Sb₂Te and Sb–Cr nearest across (its joined cell's furthest atom, of Sb, moved 2.50 Å; less sure, for a rearranged joined cell)"], "bonding": "shortest distance across 2.51 Å (Sb–B, the film's atom first); contacts within 1.17 times their covalent radii and 0.7 Å of both atoms' shortest: Sb–B 2.1 per nm² at 2.51–2.59 Å, Te–Cr 25.2 per nm² at 2.53–3.20 Å, Sb–Cr 4.2 per nm² at 2.73–2.80 Å", "structure": {"cell_A": [[0.0, 7.643, 0.0], [-12.456, 0.0, 0.0], [0.0, 0.0, 43.2]], "symbols": "Cr B B B B Cr B Cr Cr Cr Cr Cr Cr Cr Cr B Cr B B B B Cr B Cr Cr Cr Cr Cr Cr Cr Cr B Cr B B B B Cr B Cr Cr Cr Cr Cr Cr Cr Cr B Cr B B B B Cr B Cr Cr Cr Cr Cr Cr Cr Cr B Cr B B B B Cr B Cr Cr Cr Cr Cr Cr Cr Cr B Cr B B B B Cr B Cr Cr Cr Cr Cr Cr Cr Cr B Cr B B B B Cr B Cr Cr Cr Cr Cr Cr Cr Cr B Cr B B B B Cr B Cr Cr Cr Cr Cr Cr Cr Cr B Sb Sb Sb Sb Te Sb Te Sb Te Sb Sb Sb Sb Te Sb Te Sb Te Sb Sb Sb Sb Te Sb Te Sb Te Sb Sb Sb Sb Te Sb Te Sb Te Sb Sb Sb Sb Te Sb Te Sb Te Sb Sb Sb Sb Te Sb Te Sb Te", "substrate_atoms": 128, "positions_from_the_learned_potential_A": [[-3.87, 1.91, 7.32], [-5.04, 0.1, 7.46], [-5.04, 3.73, 7.46], [-1.96, 1.08, 7.22], [-1.96, 2.75, 7.22], [-12.45, 1.91, 7.51], [-1.42, 5.73, 7.94], [-3.05, 7.07, 8.07], [-3.05, 4.39, 8.07], [-5.39, 5.73, 8.3], [-0.74, 3.86, 8.55], [-0.74, 7.61, 8.55], [-2.29, 1.91, 9.2], [-4.66, 0.62, 9.45], [-4.66, 3.2, 9.45], [-0.18, 1.91, 9.56], [-1.56, 5.73, 10.09], [-2.71, 3.83, 10.21], [-2.71, 7.63, 10.21], [-5.85, 4.83, 10.2], [-5.85, 6.63, 10.2], [-3.88, 5.73, 10.37], [-5.31, 1.91, 10.98], [-0.77, 3.25, 11.09], [-0.76, 0.58, 11.09], [-3.15, 1.91, 11.34], [-4.69, 7.64, 11.75], [-4.69, 3.83, 11.75], [-6.19, 5.73, 12.14], [-2.38, 4.42, 12.36], [-2.38, 7.04, 12.36], [-4.07, 5.73, 12.53], [-5.46, 1.91, 13.09], [-0.4, 0.0, 13.24], [-0.4, 3.82, 13.24], [-3.52, 1.01, 13.24], [-3.52, 2.81, 13.24], [-1.57, 1.91, 13.38], [-2.98, 5.73, 13.96], [-4.67, 7.04, 14.12], [-4.67, 4.42, 14.12], [-0.86, 5.74, 14.34], [-2.36, 3.83, 14.75], [-2.36, 7.64, 14.74], [-3.88, 1.91, 15.14], [-0.05, 0.6, 15.39], [-0.05, 3.23, 15.39], [-1.74, 1.92, 15.52], [-3.15, 5.73, 16.12], [-4.33, 3.83, 16.26], [-4.34, 7.61, 16.25], [-1.19, 4.83, 16.26], [-1.19, 6.65, 16.26], [-5.51, 5.71, 16.44], [-0.68, 1.92, 16.97], [-2.36, 3.24, 17.07], [-2.38, 0.59, 17.06], [-4.75, 1.9, 17.22], [-6.2, 0.01, 17.81], [-6.27, 3.77, 17.85], [-1.6, 5.76, 18.12], [-4.02, 4.41, 18.36], [-4.02, 6.96, 18.32], [-5.7, 5.7, 18.59], [-10.1, 1.91, 7.32], [-11.27, 0.1, 7.46], [-11.27, 3.73, 7.46], [-8.19, 1.08, 7.22], [-8.19, 2.75, 7.22], [-6.22, 1.91, 7.51], [-7.65, 5.73, 7.94], [-9.28, 7.07, 8.07], [-9.28, 4.39, 8.07], [-11.62, 5.73, 8.3], [-6.97, 3.86, 8.55], [-6.97, 7.61, 8.55], [-8.52, 1.91, 9.2], [-10.89, 0.62, 9.45], [-10.89, 3.2, 9.45], [-6.4, 1.91, 9.56], [-7.79, 5.73, 10.09], [-8.93, 3.83, 10.21], [-8.93, 7.63, 10.21], [-12.08, 4.83, 10.2], [-12.08, 6.63, 10.2], [-10.11, 5.73, 10.37], [-11.54, 1.91, 10.98], [-6.99, 3.25, 11.09], [-6.99, 0.58, 11.09], [-9.38, 1.91, 11.34], [-10.92, 7.64, 11.75], [-10.92, 3.83, 11.75], [-12.42, 5.73, 12.14], [-8.61, 4.42, 12.36], [-8.61, 7.04, 12.36], [-10.3, 5.73, 12.53], [-11.69, 1.91, 13.09], [-6.63, 0.0, 13.24], [-6.63, 3.82, 13.24], [-9.75, 1.01, 13.24], [-9.75, 2.81, 13.24], [-7.8, 1.91, 13.38], [-9.2, 5.73, 13.96], [-10.89, 7.04, 14.12], [-10.89, 4.43, 14.12], [-7.08, 5.73, 14.34], [-8.59, 3.82, 14.75], [-8.58, 7.64, 14.75], [-10.11, 1.91, 15.14], [-6.28, 0.59, 15.39], [-6.28, 3.22, 15.39], [-7.97, 1.9, 15.52], [-9.38, 5.73, 16.11], [-10.56, 3.85, 16.25], [-10.56, 7.64, 16.26], [-7.41, 4.82, 16.26], [-7.42, 6.63, 16.27], [-11.74, 5.75, 16.41], [-6.91, 1.9, 16.97], [-8.6, 3.22, 17.05], [-8.59, 0.58, 17.06], [-10.99, 1.93, 17.25], [-0.05, 0.05, 17.85], [-12.41, 3.81, 17.78], [-7.81, 5.71, 18.12], [-10.25, 4.53, 18.3], [-10.25, 7.03, 18.36], [-11.95, 5.77, 18.53], [-0.89, 4.66, 35.98], [-0.89, 7.16, 34.45], [-2.97, 5.8, 32.11], [-0.89, 4.49, 30.59], [-0.89, 7.11, 27.98], [-2.97, 5.82, 26.27], [-0.83, 4.32, 24.09], [-0.55, 6.71, 22.4], [-1.96, 0.21, 19.69], [-5.04, 4.66, 35.98], [-5.04, 7.16, 34.45], [-7.12, 5.8, 32.11], [-5.04, 4.49, 30.59], [-5.04, 7.11, 27.98], [-7.12, 5.82, 26.27], [-5.06, 4.49, 24.44], [-4.41, 5.77, 20.74], [-8.07, 0.12, 19.68], [-2.96, 0.83, 35.98], [-2.96, 3.34, 34.45], [-5.04, 1.98, 32.11], [-2.97, 0.67, 30.59], [-2.97, 3.28, 27.98], [-5.04, 1.99, 26.27], [-3.01, 0.7, 24.27], [-3.09, 3.24, 22.69], [-5.07, 2.12, 19.72], [-9.19, 4.66, 35.98], [-9.19, 7.16, 34.45], [-11.27, 5.8, 32.11], [-9.2, 4.49, 30.59], [-9.19, 7.11, 27.98], [-11.27, 5.82, 26.27], [-9.29, 4.42, 24.4], [-8.72, 6.68, 22.62], [-11.28, 1.53, 19.75], [-7.12, 0.83, 35.98], [-7.12, 3.34, 34.45], [-9.2, 1.98, 32.11], [-7.12, 0.67, 30.59], [-7.12, 3.28, 27.98], [-9.19, 1.99, 26.27], [-7.05, 0.72, 24.43], [-6.74, 4.65, 22.02], [-8.24, 3.59, 19.65], [-11.27, 0.83, 35.98], [-11.27, 3.34, 34.45], [-0.89, 1.98, 32.11], [-11.27, 0.67, 30.59], [-11.27, 3.28, 27.98], [-0.89, 1.99, 26.27], [-11.31, 0.56, 24.22], [-10.83, 5.61, 20.7], [-1.8, 3.71, 19.67]], "relaxed_positions_A": [[-3.87, 1.91, 7.32], [-5.04, 0.1, 7.46], [-5.04, 3.73, 7.46], [-1.96, 1.08, 7.22], [-1.96, 2.75, 7.22], [-12.45, 1.91, 7.51], [-1.42, 5.73, 7.94], [-3.05, 7.07, 8.07], [-3.05, 4.39, 8.07], [-5.39, 5.73, 8.3], [-0.74, 3.86, 8.55], [-0.74, 7.61, 8.55], [-2.29, 1.91, 9.2], [-4.66, 0.62, 9.45], [-4.66, 3.2, 9.45], [-0.18, 1.91, 9.56], [-1.56, 5.73, 10.09], [-2.71, 3.83, 10.21], [-2.71, 7.63, 10.21], [-5.85, 4.83, 10.2], [-5.85, 6.63, 10.2], [-3.88, 5.73, 10.37], [-5.31, 1.91, 10.98], [-0.77, 3.25, 11.09], [-0.76, 0.58, 11.09], [-3.15, 1.91, 11.34], [-4.69, 7.64, 11.75], [-4.69, 3.83, 11.75], [-6.19, 5.73, 12.14], [-2.38, 4.42, 12.36], [-2.38, 7.04, 12.36], [-4.07, 5.73, 12.53], [-5.46, 1.91, 13.09], [-0.4, 0.0, 13.24], [-0.4, 3.82, 13.24], [-3.52, 1.01, 13.24], [-3.52, 2.81, 13.24], [-1.58, 1.91, 13.4], [-2.96, 5.73, 13.96], [-4.65, 7.04, 14.12], [-4.65, 4.42, 14.13], [-0.84, 5.73, 14.35], [-2.34, 3.82, 14.74], [-2.35, 7.64, 14.74], [-3.87, 1.9, 15.14], [-0.03, 0.6, 15.41], [-0.03, 3.23, 15.4], [-1.72, 1.91, 15.54], [-3.14, 5.73, 16.12], [-4.31, 3.82, 16.29], [-4.31, 7.62, 16.27], [-1.17, 4.83, 16.27], [-1.17, 6.64, 16.27], [-5.49, 5.7, 16.41], [-0.66, 1.92, 17.01], [-2.32, 3.26, 17.06], [-2.34, 0.58, 17.04], [-4.76, 1.89, 17.24], [-6.16, 0.02, 17.84], [-6.24, 3.77, 17.86], [-1.56, 5.75, 18.12], [-4.01, 4.42, 18.4], [-3.99, 6.87, 18.32], [-5.69, 5.69, 18.57], [-10.1, 1.91, 7.32], [-11.27, 0.1, 7.46], [-11.27, 3.73, 7.46], [-8.19, 1.08, 7.22], [-8.19, 2.75, 7.22], [-6.22, 1.91, 7.51], [-7.65, 5.73, 7.94], [-9.28, 7.07, 8.07], [-9.28, 4.39, 8.07], [-11.62, 5.73, 8.3], [-6.97, 3.86, 8.55], [-6.97, 7.61, 8.55], [-8.52, 1.91, 9.2], [-10.89, 0.62, 9.45], [-10.89, 3.2, 9.45], [-6.4, 1.91, 9.56], [-7.79, 5.73, 10.09], [-8.93, 3.83, 10.21], [-8.93, 7.63, 10.21], [-12.08, 4.83, 10.2], [-12.08, 6.63, 10.2], [-10.11, 5.73, 10.37], [-11.54, 1.91, 10.98], [-6.99, 3.25, 11.09], [-6.99, 0.58, 11.09], [-9.38, 1.91, 11.34], [-10.92, 7.64, 11.75], [-10.92, 3.83, 11.75], [-12.42, 5.73, 12.14], [-8.61, 4.42, 12.36], [-8.61, 7.04, 12.36], [-10.3, 5.73, 12.53], [-11.69, 1.91, 13.09], [-6.63, 0.0, 13.24], [-6.63, 3.82, 13.24], [-9.75, 1.01, 13.24], [-9.75, 2.81, 13.24], [-7.8, 1.91, 13.39], [-9.19, 5.73, 13.96], [-10.88, 7.04, 14.13], [-10.88, 4.42, 14.11], [-7.07, 5.73, 14.36], [-8.57, 3.82, 14.74], [-8.57, 7.64, 14.75], [-10.1, 1.91, 15.14], [-6.26, 0.59, 15.41], [-6.26, 3.22, 15.41], [-7.95, 1.9, 15.54], [-9.36, 5.74, 16.12], [-10.54, 3.84, 16.26], [-10.54, 7.65, 16.31], [-7.4, 4.82, 16.27], [-7.39, 6.63, 16.29], [-11.72, 5.76, 16.4], [-6.89, 1.9, 17.01], [-8.57, 3.24, 17.03], [-8.55, 0.56, 17.06], [-10.99, 1.93, 17.27], [-0.01, 0.04, 17.84], [-12.39, 3.8, 17.8], [-7.78, 5.71, 18.13], [-10.22, 4.59, 18.29], [-10.24, 7.01, 18.42], [-11.94, 5.76, 18.53], [-0.9, 4.75, 36.02], [-0.9, 7.25, 34.49], [-2.98, 5.89, 32.15], [-0.91, 4.58, 30.63], [-0.91, 7.2, 28.02], [-2.98, 5.91, 26.31], [-0.78, 4.36, 24.04], [-0.52, 6.76, 22.43], [-1.97, 0.2, 19.65], [-5.06, 4.75, 36.02], [-5.06, 7.25, 34.49], [-7.13, 5.89, 32.15], [-5.06, 4.58, 30.63], [-5.06, 7.2, 28.02], [-7.13, 5.91, 26.31], [-5.07, 4.6, 24.45], [-4.38, 5.75, 20.8], [-8.05, 0.13, 19.68], [-2.98, 0.92, 36.02], [-2.98, 3.43, 34.49], [-5.06, 2.07, 32.15], [-2.98, 0.76, 30.63], [-2.98, 3.37, 28.02], [-5.06, 2.08, 26.31], [-3.0, 0.78, 24.35], [-3.11, 3.46, 22.66], [-5.07, 2.19, 19.73], [-9.21, 4.75, 36.02], [-9.21, 7.25, 34.49], [-11.29, 5.89, 32.15], [-9.21, 4.58, 30.63], [-9.21, 7.2, 28.02], [-11.29, 5.91, 26.31], [-9.32, 4.51, 24.44], [-8.71, 6.66, 22.58], [-11.29, 1.51, 19.76], [-7.13, 0.92, 36.02], [-7.13, 3.43, 34.49], [-9.21, 2.07, 32.15], [-7.13, 0.76, 30.63], [-7.13, 3.37, 28.02], [-9.21, 2.08, 26.31], [-7.08, 0.79, 24.51], [-6.74, 4.63, 22.02], [-8.25, 3.56, 19.62], [-11.28, 0.92, 36.02], [-11.28, 3.43, 34.49], [-0.91, 2.07, 32.15], [-11.29, 0.76, 30.63], [-11.29, 3.37, 28.02], [-0.91, 2.08, 26.31], [-11.3, 0.62, 24.26], [-10.81, 5.59, 20.76], [-1.78, 3.7, 19.66]], "largest_force_eV_per_A": 0.073}, "notes_on_the_results": {"warnings": ["Sb₂Te has few states at its Fermi level, which its faces, strain or doping can therefore move, and it's calculated without spin–orbit coupling.", "The joined cell has rearranged, moving an atom of Te in Sb₂Te by 3.5 Å, and another search could end elsewhere.", "The crystals have begun to react or mix, and the values include that. These atoms have lost at least half of their shortest bonds to their own crystal, and are bonded to the other: 2 Sb of Sb₂Te (from Te to B) and 1 Te of Sb₂Te (from Sb to Cr)."]}, "run_times": ["structure search with the learned potential PET-MAD and D3 (182 atoms): 519 s on 16 vCPUs (AMD EPYC).", "r²SCAN+rVV10 relaxation of a slab in our DFT code, 7 runs (54 to 182 atoms): 42 to 1,527 s each on 16 vCPUs (AMD EPYC, Intel Xeon).", "r²SCAN+rVV10 single point of a slab in our DFT code, 3 runs (182 atoms): 454 to 1,362 s each on 60 vCPUs (AMD EPYC, Intel Xeon).", "r²SCAN+rVV10 single point of a slab in our DFT code, 4 runs (54 to 128 atoms): 93 to 281 s each on 16 vCPUs (AMD EPYC)."]}